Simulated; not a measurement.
{"formula": "SrRuTeO6", "space_group": "P312", "property": "piezoelectric response", "method": {"name": "r²SCAN, from the Berry phases and stresses of strained cells, the Born charges and the vibrations at Γ, at 0 K, with those charges from Berry phases, and with the electronic permittivity in HSE06, in its magnetic order", "program": "dft", "known_error": "In our tests of r²SCAN on three crystals like wurtzite, d₃₃ was 2 to 20% from the measured one, and a soft crystal's coefficients, or those whose electrons' and atoms' parts largely cancel, can be much further off; none of those tests was on a magnet."}, "notes": ["Perturbation theory here doesn't take r²SCAN with spin, so the electronic permittivity, on which k² and g rest in part, is HSE06's. In our tests HSE06's electronic permittivity was 5% below the measured one in MnO, and 7 to 25% below PBEsol+U's in four oxides.", "The coefficients are the independent ones of one domain, in Voigt's notation, with x along a and y in the plane of a and b. e is for a held strain, and d for a free crystal. Both change sign in the inverted crystal.", "The values leave out spin–orbit coupling.", "The remaining notes are on the crystal's structure and ground state.", "The magnetic orders were compared without spin–orbit coupling, which is strong on Ru, and can change which is lowest.", "r²SCAN can choose the wrong magnetic order, or give one to a crystal that really has none."], "caution": "The crystal's structure or ground state is in some doubt; see the notes after the results.", "values": {"largest_longitudinal_e_C_per_m2": 0.12, "largest_longitudinal_d_pC_per_N": 1.3, "largest_shear_d_pC_per_N": 2.7, "size_of_hydrostatic_d_pC_per_N": 0.0, "largest_longitudinal_g_mV_m_per_N": 12.3, "largest_thickness_coupling_k2_percent": 0.1, "largest_shear_thickness_coupling_k2_percent": 0.3, "largest_clamped_film_e31f_C_per_m2": 0.19, "largest_harvesting_figure_GPa": 0.33, "e_C_per_m2": {"e14": -0.01, "e22": -0.12}, "d_pC_per_N": {"d14": -1.3, "d22": -1.3}, "elastic_constants_GPa": {"C11": 230, "C12": 122, "C13": 56.0, "C33": 107, "C44": 39.8, "C15": -15.1}}, "structure": {"cell": {"a": 5.241, "c": 5.361}, "sites": [["Sr", "1a", 0, 0, 0], ["Ru", "1d", "1/3", "2/3", 0.5], ["Te", "1f", "2/3", "1/3", 0.5], ["O", "6l", 0.3829, 0.0069, 0.7036]], "relaxed_in": "r²SCAN", "starting_structure": "a calculated one from the Alexandria database"}, "ground_state": {"method": "r²SCAN", "program": "dft", "energy_above_hull_meV_per_atom": 0, "magnetic_order": "antiferromagnetic", "kind_of_order_is_decided_in_this_method": false}, "notes_on_the_results": {"notes": ["The longitudinal e is largest in size along the lattice's [1 −1 0], at −0.12 C/m². Of that, 0.00 comes from the electrons with the atoms held, and −0.12 from the atoms' shifts, to which the vibration at 397 cm⁻¹ (84% O and 15% Te, by kinetic energy) gives −0.50.", "A plate's most nearly longitudinal thickness vibration has a coupling k² of up to 0.1%, with the plate's normal along the lattice's [1 −1 0]. Along it, the static permittivity with the cell held is 11.8, and the stiffness against stretching is 230 GPa. A shear thickness vibration's k² is up to 0.3%, with the normal along (x, y, z) = (−0.96, 0.00, 0.29). Its motion is along (x, y, z) = (0.00, 1.00, 0.00), with an e of 0.11 C/m² in size and a stiffness at zero field of 44.5 GPa. The static permittivity along that normal is 11.3.", "In a film that its substrate holds in the plane, the transverse coefficient e₃₁,f, which is the charge on its faces for a stretch in the plane, is up to 0.19 C/m² in size, with the film's normal along the lattice's [1 −1 0]. With that normal, e₃₁,f is +0.19 C/m² for a stretch along (x, y, z) = (0.50, 0.86, −0.13), against +0.03 for one across that. Of the +0.19, −0.03 comes from the electrons with the atoms held, and +0.22 from the atoms' shifts, to which the vibration at 397 cm⁻¹ (84% O and 15% Te, by kinetic energy) gives +0.91. The harvesting figure e₃₁,f²/ε is up to 0.33 GPa, with the normal along the lattice's [1 −1 0], where the film's relative permittivity is 11.8.", "In size, the largest longitudinal d is 1.3 pC/N, along the lattice's [1 −1 0]. The largest voltage coefficient g of a plate with electrodes on its faces, which is d over the free crystal's permittivity, both along its normal, is 12.3 mV m/N, along the lattice's [1 −1 0]. The largest shear coefficient of any cut is 2.7 pC/N in size, with the field along (x, y, z) = (−0.97, 0.00, 0.23), and the shear in a plane that contains the field. The crystal isn't polar, so an equal pressure on all sides gives no polarisation.", "For comparison, the crystal was relaxed again and calculated wholly in PBEsol, with a U of 3.5 eV on Ru. Its volume there is 0.7% smaller. Its gap on the k-mesh is then 1.35 eV. That gives a largest longitudinal e of 0.03 C/m² and d of 0.4 pC/N. That relaxation, and any run in PBEsol with phonons or Berry phases, count in this record's times, but not in its values.", "The remaining notes are on the crystal's structure and ground state.", "The magnetic order is undecided, since the lowest states are too close to rank with confidence.", "The gap depends on the order: in r²SCAN and on the same k-points, another state, with a net moment of 2.0 μB per formula unit, has a gap that is 0.10 eV narrower.", "Without a U, the gap in r²SCAN of a compound with moments on an open d shell can be several times too narrow."]}, "run_times": {"this_property": ["r²SCAN finite-difference Γ-point phonons with their ground state (18 atoms, 196 k-points, spin-polarised): 17 min on 16 vCPUs (Intel Xeon).", "r²SCAN single point with Berry-phase polarisation, 15 runs (18 atoms, spin-polarised): from 20 s (196 k-points) to 86 s (405 k-points) on 16 vCPUs, summing to 14 min.", "HSE06 single point (18 atoms, 48 k-points, spin-polarised): 99 s on 16 vCPUs (Intel Xeon).", "HSE06 DFPT permittivity and Born charges with their ground state (18 atoms, 48 k-points, further k-points of its own for the field's response, spin-polarised): 2.9 min on 32 vCPUs (AMD EPYC).", "PBEsol+U single point, 5 runs (18 atoms, spin-polarised): from 11 s (32 k-points, light settings) to 33 s (196 k-points) on 4 vCPUs (AMD EPYC), summing to 86 s.", "PBEsol+U search for the lowest filling of the orbitals, 2 runs (18 atoms, 12 k-points, spin-polarised, light settings): 7 to 49 s each on 4 vCPUs (AMD EPYC).", "PBEsol+U relaxation (18 atoms, 48 k-points, spin-polarised, 5 steps): 23 s on 4 vCPUs (AMD EPYC).", "PBEsol+U single point with band energies, 3 runs (18 atoms, 196 k-points, spin-polarised): from 13 s (bands at 20 k-points) to 21 s (bands at 42 k-points) on 16 vCPUs (AMD EPYC), summing to 49 s.", "PBEsol+U DFPT Γ-point phonons, permittivity and Born charges with their ground state (18 atoms, 108 k-points, further k-points of its own for the field's response, spin-polarised): 2.9 min on 16 vCPUs (Intel Xeon).", "PBEsol+U single point with Berry-phase polarisation (18 atoms, 147 k-points, spin-polarised): 23 s on 4 vCPUs (Intel Xeon).", "PBEsol+U single point with Berry-phase polarisation, 4 runs (18 atoms, 147 k-points, spin-polarised): 16 to 21 s each on 16 vCPUs (Intel Xeon), summing to 74 s.", "Together these used 12 vCPU-hours."]}}